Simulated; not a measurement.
{"formula": "BaCu2Ge", "space_group": "P6_3/mmc", "property": "band gap", "method": {"name": "HSE06, without phonons or spin–orbit coupling", "program": "dft", "known_error": "In our tests HSE06 closed several narrow gaps, of up to 0.3 eV, and an optical one of 0.75 eV. A zero can also be false where the real crystal has a lower symmetry."}, "values": {"band_gap_eV": 0.0}, "structure": {"cell": {"a": 4.251, "c": 11.272}, "sites": [["Ba", "2c", "1/3", "2/3", 0.25], ["Cu", "4f", "1/3", "2/3", 0.5301], ["Ge", "2a", 0, 0, 0]], "relaxed_in": "r²SCAN", "starting_structure": "a calculated one from the Alexandria database"}, "ground_state": {"method": "r²SCAN", "program": "dft", "energy_above_hull_meV_per_atom": 79, "band_gap_eV": 0.0, "magnetic_order": "none"}, "notes_on_the_results": {"notes": ["The remaining notes are on the crystal's structure and ground state.", "Another structure of this formula, one from Alexandria in space group Pmmn, lies 19 meV per atom below the crystal."]}, "run_times": {"this_property": ["HSE06 single point with band energies (8 atoms, 147 k-points, bands at 3 k-points): 28 s on 16 vCPUs (AMD EPYC)."]}}